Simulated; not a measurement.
{"formula": "Ta3Mo2Pd", "space_group": "P4/mmm", "property": "plasma frequency and Fermi velocity", "method": {"name": "r²SCAN", "program": "The DFT code and BoltzTraP2 26.3.1", "known_error": "In our tests on 28 metals, its plasma frequencies missed the measured ones by 13% in the median and were mostly too high, most of all in the magnets Fe and FeSn, at 1.7 and 2.6 times the measured."}, "notes": ["BoltzTraP2 interpolated the bands from 1245 irreducible k-points. The sums over the Fermi surface are at 300 K, without spin–orbit coupling. The plasma frequency is Drude's, unscreened. All electrons are taken to have one mean free path λ, which isn't calculated. Correlations that make electrons heavier are left out."], "values": {"plasma_frequency_eV": 4.59, "rms_fermi_velocity_1e5_m_per_s": 4.42, "resistivity_times_mean_free_path_1e-16_ohm_m2": 11.5, "lowest_plasma_frequency_eV": 4.41, "highest_plasma_frequency_eV": 4.92, "resistivity_times_mean_free_path_along_best_axis_1e-16_ohm_m2": 11.2, "resistivity_times_mean_free_path_along_worst_axis_1e-16_ohm_m2": 11.7}, "structure": {"cell": {"a": 3.247, "c": 9.483}, "sites": [["Ta", "1a", 0, 0, 0], ["Ta", "2g", 0, 0, 0.3258], ["Mo", "2h", 0.5, 0.5, 0.1714], ["Pd", "1d", 0.5, 0.5, 0.5]], "relaxed_in": "r²SCAN", "starting_structure": "a calculated one from the Alexandria database"}, "ground_state": {"method": "r²SCAN", "program": "dft", "energy_above_hull_meV_per_atom": 57, "magnetic_order": "none"}, "notes_on_the_results": {"notes": ["The plasma frequency is 4.41 eV in the ab plane and 4.92 along c, with a root mean square of 4.59. On their own k-mesh, these sums have 0.69 states per eV and atom at the Fermi level.", "The resistivity times λ is 11.7 × 10⁻¹⁶ Ω m² in the ab plane and 11.2 along c, with a harmonic mean of 11.5."]}, "run_times": {"this_property": ["r²SCAN single point with band energies, 5 runs (6 atoms, 432 k-points): from 11 s (bands at 84 k-points) to 23 s (bands at 320 k-points) on 4 vCPUs (AMD EPYC), summing to 91 s.", "r²SCAN single point with band energies, 2 runs (6 atoms, 432 k-points): 8 s (bands at 480 k-points) and 14 s (bands at 1,245 k-points) on 16 vCPUs (AMD EPYC).", "BoltzTraP2, band interpolation and Boltzmann transport, 4 runs (6 atoms): from 6 s (8 bands, 192 irreducible k-points) to 16 s (8 bands, 1,245 irreducible k-points) on 4 vCPUs (AMD EPYC), summing to 37 s.", "Together these used 14 vCPU-minutes."]}}